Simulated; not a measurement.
{"formula": "AgZnScF6", "space_group": "P-31c", "property": "electric field gradients and quadrupole couplings", "method": {"name": "r²SCAN", "program": "dft", "known_error": "In our tests on 74 crystals, 83 quadrupole couplings of various elements lay typically 10% from the measured ones, and within 25% four times in five, though small ones can be far off."}, "notes": ["The gradients are for atoms at rest. Vzz is the tensor's principal value of largest size. A coupling is the size of eQVzz/h, for the isotope's tabulated quadrupole moment Q (Stone, IAEA, INDC(NDS)-0833, 2021).", "The remaining notes are on the crystal's structure and ground state.", "r²SCAN puts Cu's and Ag's filled d levels too high, so such a compound's gap is typically 1 to 2 eV too narrow, and can close."], "values": {"sites": {"Ag": {"Vzz_1e21_V_per_m2": 0.4, "asymmetry": 0.0}, "Zn": {"Vzz_1e21_V_per_m2": 1.44, "asymmetry": 0.0, "isotope": "67Zn", "quadrupole_coupling_size_MHz": 4.24, "highest_NQR_line_MHz": 1.27}, "Sc": {"Vzz_1e21_V_per_m2": 1.98, "asymmetry": 0.0, "Vzz_axis": "along c", "isotope": "45Sc", "quadrupole_coupling_size_MHz": 10.6, "highest_NQR_line_MHz": 2.26}, "F": {"Vzz_1e21_V_per_m2": -4.63, "asymmetry": 0.61}}}, "structure": {"cell": {"a": 5.444, "c": 10.007}, "sites": [["Ag", "2b", 0, 0, 0], ["Zn", "2c", "1/3", "2/3", 0.25], ["Sc", "2d", "2/3", "1/3", 0.25], ["F", "12i", 0.0014, 0.3727, 0.642]], "relaxed_in": "r²SCAN", "starting_structure": "a calculated one from the Alexandria database"}, "ground_state": {"method": "r²SCAN", "program": "dft", "energy_above_hull_meV_per_atom": 49, "magnetic_order": "none"}, "run_times": {"this_property": ["r²SCAN single point with electric field gradients (18 atoms, 196 k-points): 18 s on 4 vCPUs (AMD EPYC)."]}}